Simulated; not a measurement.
{"formula": "NbCo4B2", "space_group": "Cmmm", "property": "relaxed structure and formation energy", "method": {"name": "r²SCAN", "program": "dft", "known_error": "On magnetic metals in our tests, it missed measured formation enthalpies by 0.08 eV per atom and volumes by 2% on average. Its competing phases and elements may have used any of our builds. Put on one zero, their energies agreed within 0.13 meV per atom in nine of ten, but about one magnetic run in fifty ended in another state."}, "notes": ["A learned potential took the relaxation's first steps, and DFT finished it. No distortion of lower symmetry was looked for, except any that an order of spins or orbitals brings, so the crystal may be unstable against one.", "The hull is built from a list of measured and predicted phases of these elements, in the same method. Most of those were relaxed by a learned potential and then loosely by DFT, which in a few left the potential's cell as it was.", "In our tests the cohesive energies of 22 transition metals missed by 0.4 eV per atom on average, and a compound carries its elements' errors in proportion.", "The states at the Fermi level are averaged over about 0.1 eV.", "A label such as Co1 counts that element's sites, in the structure's order.", "The formation energy is relative to bcc Nb, ferromagnetic fcc Co (lower in r²SCAN than its usual form) and α-rhombohedral B.", "Our list of phases has no other structure of this formula, so none was compared.", "r²SCAN puts the magnetic metals Cr, Fe and Co too low in energy beside many of their compounds, so one that has been made can seem unstable, most of all where that element is among its competing phases. In our tests, the formation energies of CoSb, Co₂P, Zr₂Co, HfCo₂, FeGe, FeSi and Cr₃Si lay about 0.1 to 0.2 eV per atom above measured ones, but those of Pt's alloys with Cr or Fe (CrPt₃, FePt, FePt₃ and Fe₃Pt) lay about as far below.", "r²SCAN can give a metal moments that are too large, or that the real one lacks, and can choose the wrong order."], "values": {"formation_energy_eV_per_atom": -0.264, "energy_above_hull_meV_per_atom": 91, "cohesive_energy_eV_per_atom": 5.65, "band_gap_eV": 0.0, "states_at_fermi_level_per_eV_per_atom": 0.49, "unenhanced_sommerfeld_coefficient_mJ_per_K2_per_mol_of_atoms": 1.16, "density_g_per_cm3": 8.36, "volume_Å3_per_atom": 9.94, "magnetic_order": "ferromagnetic", "kind_of_order_is_decided_in_this_method": true, "net_moment_μB_per_formula_unit": 5.68, "dimensions_of_bonding": 3, "is_polar": false, "nearest_neighbours_Å": {"B–B": 1.75, "Co–B": 2.12, "Nb–B": 2.54}, "neighbours": {"Nb": "8 B at 2.54 Å, 8 Co (4 at 2.75 and 4 at 2.78 Å) and 4 Nb (2 at 3.37 and 2 at 3.38 Å)", "Co1": "2 B at 2.15 Å (104° apart), 8 Co (4 at 2.39, 2 at 2.40 and 2 at 2.43 Å) and 2 Nb at 2.78 Å", "Co2": "2 B at 2.12 Å (105° apart), 8 Co (4 at 2.39, 2 at 2.43 and 2 at 2.45 Å) and 2 Nb at 2.75 Å", "B": "1 B at 1.75 Å, 4 Co (2 at 2.12 and 2 at 2.15 Å) and 4 Nb at 2.54 Å"}, "lowest_mixture_of_other_formulas": [{"formula": "NbCoB2", "space_group": "Pnma", "share_of_atoms": 0.571, "formation_energy_eV_per_atom": -0.622, "structure_is_from": "our own calculations"}, {"formula": "Co", "share_of_atoms": 0.429}], "energy_above_that_mixture_meV_per_atom": 91}, "structure": {"cell": {"a": 3.37, "b": 12.23, "c": 3.376}, "sites": [["Nb", "2a", 0, 0, 0], ["Co", "4i", 0, 0.3196, 0], ["Co", "4j", 0, 0.1772, 0.5], ["B", "4j", 0, 0.4283, 0.5]], "relaxed_in": "r²SCAN", "before_relaxation": {"source": "a calculated one from the Alexandria database", "space_group": "Cmmm", "cell": {"a": 3.386, "b": 12.211, "c": 3.385}, "sites": [["Nb", "2a", 0, 0, 0], ["Co", "4i", 0, 0.3225, 0], ["Co", "4j", 0, 0.1769, 0.5], ["B", "4j", 0, 0.4272, 0.5]]}}, "run_times": {"relaxation_and_ground_state": ["The learned potential PET-OMat, first guess at the structure, which DFT may not use (7 atoms): 10 s on 4 vCPUs (AMD EPYC).", "r²SCAN single point, 7 runs (7 atoms): from 10 s (540 k-points, light settings) to 61 s (540 k-points, spin-polarised, light settings) on 4 vCPUs (Intel Xeon), summing to 3.2 min.", "r²SCAN single point, 22 runs (spin-polarised): from 10 s to 53 s (both of those: 14 atoms, 280 k-points, light settings) on 16 vCPUs, summing to 8.0 min.", "r²SCAN relaxation, 8 runs (spin-polarised): from 21 s (7 atoms, 1,280 k-points, 4 steps) to 72 s (14 atoms, 294 k-points, 7 steps) on 16 vCPUs (Intel Xeon), summing to 5.1 min.", "r²SCAN single point (7 atoms, 540 k-points, spin-polarised, light settings): 6.6 min on 4 vCPUs (Intel Xeon).", "r²SCAN single point (14 atoms, 280 k-points, spin-polarised, light settings): 24 s on 16 vCPUs (Intel Xeon).", "r²SCAN single point with band energies (7 atoms, 1,280 k-points, bands at 506 k-points, spin-polarised): 36 s on 16 vCPUs (Intel Xeon).", "Together these used 4.4 vCPU-hours."]}}